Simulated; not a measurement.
{"formula": "EuLuCuS3", "space_group": "Cmcm", "property": "relaxed structure and formation energy", "method": {"name": "r²SCAN", "program": "dft", "known_error": "On compounds other than oxides and halides in our tests, it missed measured formation enthalpies by 0.06 eV per atom and volumes by 1.6% on average. Its competing phases and elements may have used any of our builds. Put on one zero, their energies agreed within 0.13 meV per atom in nine of ten, but about one magnetic run in fifty ended in another state."}, "notes": ["A learned potential took the relaxation's first steps, and DFT finished it. No distortion of lower symmetry was looked for, except any that an order of spins or orbitals brings, so the crystal may be unstable against one.", "The hull is built from a list of measured and predicted phases of these elements, in the same method. Most of those were relaxed by a learned potential and then loosely by DFT, which in a few left the potential's cell as it was.", "In our tests the cohesive energies of 22 transition metals missed by 0.4 eV per atom on average, and a compound carries its elements' errors in proportion.", "A label such as S1 counts that element's sites, in the structure's order.", "The relaxed crystal is itself among the listed phases, one from the Materials Project.", "r²SCAN can make the volume of a compound of divalent Eu 5% too small.", "r²SCAN can choose the wrong magnetic order, or give one to a crystal that really has none."], "caution": "Some of these results are doubtful; see the notes after them.", "values": {"formation_energy_eV_per_atom": -1.904, "energy_above_hull_meV_per_atom": 0, "cohesive_energy_eV_per_atom": 5.12, "band_gap_eV": 0.21, "gap_is_direct": false, "least_direct_gap_eV": 0.22, "density_g_per_cm3": 6.56, "volume_Å3_per_atom": 20.53, "magnetic_order": "ferromagnetic", "kind_of_order_is_decided_in_this_method": false, "net_moment_μB_per_formula_unit": 7.0, "dimensions_of_bonding": 3, "is_polar": false, "nearest_neighbours_Å": {"Cu–S": 2.31, "Lu–S": 2.68, "Eu–S": 2.93}, "neighbours": {"Eu": "8 S (2 at 2.93, 4 at 3.03 and 2 at 3.47 Å) and 3 Cu (2 at 3.45 and 1 at 3.53 Å)", "Lu": "6 S (2 at 2.68 and 4 at 2.69 Å) and 4 Cu at 3.17 Å [LuS₆ octahedron]", "Cu": "4 S (2 at 2.31 and 2 at 2.35 Å) and 4 Lu at 3.17 Å [CuS₄ tetrahedron]", "S1": "2 Cu at 2.35 Å (111° apart), 2 Lu at 2.68 Å and 2 Eu at 2.93 Å", "S2": "1 Cu at 2.31 Å, 2 Lu at 2.69 Å and 3 Eu (2 at 3.03 and 1 at 3.47 Å)"}, "shortest_distances_of_other_pairs_Å": {"Eu–Eu": 3.86, "Lu–Lu": 3.86, "Cu–Cu": 3.86}, "lowest_mixture_of_other_formulas": [{"formula": "EuLu2S4", "space_group": "Pnma", "share_of_atoms": 0.389, "formation_energy_eV_per_atom": -2.402, "structure_is_by_analogy": true}, {"formula": "Eu2CuS3", "space_group": "Pnma", "share_of_atoms": 0.333, "formation_energy_eV_per_atom": -1.831, "structure_is_by_analogy": true}, {"formula": "LuCuS2", "space_group": "P3m1", "share_of_atoms": 0.222, "formation_energy_eV_per_atom": -1.557, "structure_is_from": "the Materials Project"}, {"formula": "Cu", "share_of_atoms": 0.056}], "energy_above_that_mixture_meV_per_atom": -13}, "structure": {"cell": {"a": 3.863, "b": 12.779, "c": 9.981}, "sites": [["Eu", "4c", 0, 0.2504, 0.25], ["Lu", "4a", 0, 0, 0], ["Cu", "4c", 0, 0.5269, 0.25], ["S", "4c", 0, 0.9225, 0.25], ["S", "8f", 0, 0.3631, 0.5664]], "relaxed_in": "r²SCAN", "before_relaxation": {"source": "a calculated one from the Materials Project", "space_group": "Cmcm", "cell": {"a": 3.863, "b": 12.756, "c": 9.993}, "sites": [["Eu", "4c", 0, 0.2526, 0.25], ["Lu", "4a", 0, 0, 0], ["Cu", "4c", 0, 0.5319, 0.25], ["S", "4c", 0, 0.9245, 0.25], ["S", "8f", 0, 0.3608, 0.5641]]}}, "notes_on_the_results": {"notes": ["Through its 8 S, Eu shares faces with 2 Eu, edges with 4 Eu, 6 Lu and 3 Cu, and corners with 4 Lu and 4 Cu. Through its 6 S, Lu shares edges with 6 Eu, 2 Lu and 4 Cu, and corners with 4 Eu and 2 Lu (Lu–S–Lu 137°). Through its 4 S, Cu shares edges with 3 Eu and 4 Lu, and corners with 4 Eu and 2 Cu (Cu–S–Cu 111°).", "The formation energy is relative to distorted bcc Eu (antiferromagnetic in r²SCAN), hcp Lu (ferromagnetic in r²SCAN, unlike the real metal; the moments lower that metal by about 25 meV per Lu atom), fcc Cu and orthorhombic S₈.", "Another structure of this formula, one built by analogy with a form of EuDyCuS₃, in space group Pnma, lies 1 meV per atom below the crystal, which counts as a tie, and has nearly the same volume.", "The magnetic order is undecided, since the lowest states are too close to rank with confidence.", "The band gap runs from the top of the valence bands at a point near k = (0, 0.49, 0) in the majority spin to the bottom of the conduction bands at the zone-boundary point k = (0, 1, 0) in the other. At their nearest, the two edges' k-points lie 0.25 Å⁻¹ apart. The least direct gap within one spin lies at the zone-boundary point k = (0, 1, 0). r²SCAN puts europium's filled 4f states too high, so the real gap may be much wider than r²SCAN's. Here k is in the reciprocal axes of the conventional cell."]}, "run_times": {"relaxation_and_ground_state": ["r²SCAN single point, 14 runs (spin-polarised): from 15 s (12 atoms, 80 k-points, light settings) to 2.7 min (12 atoms, 160 k-points) on 4 vCPUs, summing to 10 min.", "r²SCAN single point, 2 runs (spin-polarised): 4 s (24 atoms, 80 k-points) and 5 s (48 atoms, 24 k-points, light settings) on one H100 GPU.", "r²SCAN relaxation (12 atoms, 96 k-points, spin-polarised, 6 steps): 40 s on 4 vCPUs (AMD EPYC 9R45).", "r²SCAN single point with band energies (12 atoms, 160 k-points, bands at 119 k-points, spin-polarised): 4 s on one H100 GPU.", "r²SCAN single point with band energies (12 atoms, 160 k-points, bands at 38 k-points, spin-polarised): 27 s on 4 vCPUs (AMD EPYC 9R45).", "Together these used 46 vCPU-minutes and 12 s of an H100."]}}